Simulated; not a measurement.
{"formula": "KCu3S2", "space_group": "C2/m", "property": "relaxed structure and ground state", "method": {"name": "optB88-vdW", "program": "VASP 6.6.1", "in_general": "The crystal is relaxed with density functional theory in VASP, a plane-wave PAW code, using optB88-vdW, a nonlocal van der Waals functional, with spin. DFT starts from a learned potential's guess (PET-MAD or PET-OMat) where that lies near the starting structure, and from the starting structure too where the guess goes far. A few collinear magnetic orders are tried wherever a moment survives, and the relaxation keeps the starting symmetry unless such an order lowers it. All this is at 0 K, for perfectly ordered crystals, without zero-point energy, spin–orbit coupling or a Hubbard U. VASP gives the energies, forces and stresses, and our own optimiser moves the atoms and the cell, with the stress corrected for the finite cutoff."}, "structure": {"cell": {"a": 14.652, "b": 3.911, "c": 8.25, "beta": 113.58}, "sites": [["K", "4i", 0.1332, 0, 0.0414], ["Cu", "4i", 0.0682, 0, 0.4133], ["Cu", "4i", 0.3091, 0, 0.5864], ["Cu", "4i", 0.4038, 0, 0.3559], ["S", "4i", 0.1947, 0, 0.702], ["S", "4i", 0.4776, 0, 0.7613]], "relaxed_in": "optB88-vdW", "starting_structure": "a measured one from the Crystallography Open Database", "before_relaxation": {"space_group": "C2/m", "cell": {"a": 14.773, "b": 3.946, "c": 8.182, "beta": 113.5}, "sites": [["K", "4i", 0.1346, 0, 0.0433], ["Cu", "4i", 0.0606, 0, 0.4021], ["Cu", "4i", 0.3116, 0, 0.5735], ["Cu", "4i", 0.4036, 0, 0.3564], ["S", "4i", 0.1953, 0, 0.6847], ["S", "4i", 0.4796, 0, 0.7605]]}}, "values": {"volume_Å3_per_atom": 18.05, "density_g_per_cm3": 4.5, "formation_energy_eV_per_atom": -0.548, "band_gap_eV": 0.46, "least_direct_gap_eV": 0.56, "magnetic_order": "none"}, "measured": ["Measured at an unlisted temperature: a = 14.773 Å, b = 3.946 Å, c = 8.182 Å and β = 113.50° (Zeitschrift für Naturforschung B 32, 11, 1977; COD 7221193). The relaxed volume is 0.9% smaller. In the measured cell, the relaxed fractional coordinates put every atom within 0.15 Å of its measured place."], "notes_on_the_results": {"notes": ["Relaxed KCu₃S₂: space group C2/m, 12 atoms in the primitive cell, 18.05 Å³ per atom, 4.50 g/cm³", "Neighbours: K has 7 S at 3.19 to 3.35 Å. Cu1 has 3 S at 2.36 Å and 7 Cu at 2.64 to 2.99 Å. Cu2 has 2 S at 2.23 and 2.31 Å (122° apart) and 5 Cu (2 at 2.62, 2 at 2.66 and 1 at 2.77 Å) [2 more S at 3.06 Å]. Cu3 has 3 S (1 at 2.30 and 2 at 2.36 Å) and 6 Cu at 2.64 to 2.99 Å [1 more S at 3.08 Å]. S1 has 4 Cu (1 at 2.23 and 3 at 2.36 Å) and 3 K (2 at 3.22 and 1 at 3.27 Å). S2 has 4 Cu (1 at 2.30, 1 at 2.31 and 2 at 2.36 Å) and 4 K (2 at 3.19 and 2 at 3.35 Å) [SCu₄K₄ square antiprism]. The shortest K–Cu distance is 3.45 Å and K–K 3.68 Å.", "Formation energy: −0.548 eV per atom, from bcc K (space group Im-3m), fcc Cu (space group Fm-3m) and orthorhombic S₈ (space group Fddd).", "Magnetism: no moments survive from a start with parallel spins.", "Band gap (optB88-vdW): 0.46 eV, indirect, from the zone-boundary point k = (1, 0, −0.5) to Γ. The least direct gap is 0.56 eV, at Γ. Here k is in the reciprocal axes of the conventional cell."]}, "run_times": {"this_calculation": ["VASP, optB88-vdW single point, 3 runs (12 atoms): from 51 s (24 k-points, spin-polarised, light settings) to 2.5 min (108 k-points) on 16 vCPUs (AMD EPYC), summing to 5.2 min.", "The learned potential PET-OMat, finite-difference Hessian to precondition DFT's relaxation (12 atoms): 10 s on 4 vCPUs (Intel Xeon).", "VASP, optB88-vdW relaxation (12 atoms, 48 k-points, 5 steps): 5.0 min on 16 vCPUs (AMD EPYC).", "VASP, optB88-vdW single point with band energies (12 atoms, 108 k-points, bands at 200 k-points): 5.2 min on 16 vCPUs (Intel Xeon).", "Together these used 4.1 vCPU-hours."]}}